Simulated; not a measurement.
{"formula": "K2VPN4", "space_group": "I-4", "property": "refractive index and optical absorption", "method": {"name": "r²SCAN by independent particles, moved to HSE06's gap, without excitons, local fields, phonons or spin–orbit coupling", "program": "dft", "known_error": "In our tests on 54 crystals with direct gaps over 1.2 eV, it missed the refractive index measured below the gap by 3% on average, while Abbe numbers were about a quarter too high, and absorption near the edge was often only half the measured."}, "notes": ["The onsets share the error of HSE06's gap. In our tests on 150 semiconductors to which it gave 1 to 4 eV, HSE06 missed the measured gap by 0.3 eV on average, and was up to about 1 eV too narrow in ionic ones.", "The remaining notes are on the crystal's structure and ground state.", "The gap in r²SCAN is typically 20 to 30% too narrow, by our tests."], "structure": {"cell": {"a": 5.468, "c": 7.749}, "sites": [["K", "2a", 0, 0, 0], ["K", "2c", 0, 0.5, 0.25], ["V", "2b", 0, 0, 0.5], ["P", "2d", 0, 0.5, 0.75], ["N", "8g", 0.0621, 0.2624, 0.6307]], "relaxed_in": "r²SCAN", "starting_structure": "a calculated one from the Open Quantum Materials Database"}, "values": {"refractive_index_at_long_wavelengths": 2.4, "electronic_permittivity": 5.77, "refractive_index_at_589_nm": 2.66, "refractive_index_at_589_nm_by_polarisation": {"across c": 2.68, "along c": 2.63}, "birefringence_at_long_wavelengths": 0.028, "birefringence_at_589_nm": 0.045, "abbe_number": null, "onset_of_direct_absorption_at_1_per_μm_eV": 2.7, "onset_above_band_gap_eV": 0.21, "onset_of_direct_absorption_at_10_per_μm_eV": 2.88, "direct_absorption_at_589_nm_per_μm": 0, "efficiency_of_an_ideal_solar_cell_0.5_μm_thick_by_direct_absorption_percent": 8.0}, "ground_state": {"method": "r²SCAN", "program": "dft", "energy_above_hull_meV_per_atom": 0, "magnetic_order": "none"}, "notes_on_the_results": {"notes": ["Every transition is moved up by 0.79 eV, which makes the least direct gap 2.67 eV, as in HSE06. The band gap in HSE06 is 2.50 eV, and without phonons nothing is absorbed between the two.", "The transition across r²SCAN's least direct gap, at Γ, is weak: its Kane energy 2|p|²/m is 0.95 eV, as a mean over polarisations (1.4 across c and 0.00 along c). That is summed over the 2 transitions within about 0.03 eV of the lowest. The first transition at that point whose mean Kane energy is 1 eV or more lies 0.31 eV higher.", "Some polarisation reaches 1 per μm at 2.69 eV, and at 2.77 eV all of them do, a spread of 0.08 eV. By axis, it is first reached at 2.69 eV across c and 2.77 eV along c.", "Up to 10 eV, the mean ε₂, smoothed by 0.1 eV, has peaks of 7.5 at 3.3 eV, 7.3 at 4.7 eV and 4.4 at 9.7 eV.", "The mean index rises by 0.3333 from 656 to 486 nm, for an Abbe number of 5.0, which doesn't count, since the crystal absorbs at or near those wavelengths.", "Sunlight (AM1.5G) offers 6.2 mA/cm² above the band gap of 2.50 eV, of which a film 500 nm thick on a mirror, with no reflection at its front, absorbs 4.0 by direct transitions. With only the radiative loss of a perfect absorber with that gap, a film's efficiency would be 8.0%."]}, "run_times": {"this_property": ["HSE06 single point with band energies (8 atoms, 75 k-points, bands at 7 k-points): 19 s on 16 vCPUs (Intel Xeon).", "r²SCAN single point with independent-particle optics (8 atoms, 5×5×5 k-mesh, 59 bands, k·p interpolation between the k-points): 30 s on 4 vCPUs (Intel Xeon).", "r²SCAN single point with independent-particle optics (8 atoms, 5×5×5 k-mesh, 1 k-point for the optics, 18 empty bands): 11 s on 4 vCPUs (Intel Xeon).", "Together these used 7.8 vCPU-minutes."]}}